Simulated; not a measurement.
{"formula": "Na2SnGeSe4", "space_group": "Pmn2_1", "property": "Bader charges", "method": {"name": "r²SCAN+rVV10, with Bader's analysis of the density", "program": "our DFT code", "known_error": "In our tests on over 100 crystals, our DFT code's and VASP's mean charges of an element differed by 0.01 e in the median, and by about 0.3 e at most, in perchlorates, where our DFT code's match a calculation with all the electrons."}, "notes": ["Sites are numbered by element in the order of the structure's list, and are given only where an element's atoms differ by 0.05 e or more.", "A Bader charge is not an oxidation state: in a salt it's usually smaller, and in an alloy it also counts how the atoms share the space.", "Our own script averages the atoms' charges, and gives any maximum of the density on a bond between two like atoms of a non-metal or metalloid to those atoms.", "The values leave out spin–orbit coupling.", "The remaining notes are on the crystal's structure and ground state.", "The gap in r²SCAN+rVV10 is typically 20 to 30% too narrow, by our tests."], "values": {"mean_charges_e": {"Na": 0.85, "Sn": 0.9, "Ge": 1.04, "Se": -0.91}, "charges_of_unlike_sites_e": {"Se1": -0.86, "Se2": -0.89, "Se3": -0.95}, "mean_basin_volumes_Å3": {"Na": 10.1, "Sn": 30.6, "Ge": 15.9, "Se": 39.7}}, "structure": {"cell": {"a": 9.882, "b": 7.423, "c": 6.151}, "sites": [["Na", "4b", 0.2401, 0.1801, 0], ["Sn", "2a", 0, 0.7309, 0.0229], ["Ge", "2a", 0, 0.3561, 0.5677], ["Se", "2a", 0, 0.3817, 0.9545], ["Se", "2a", 0, 0.6641, 0.4585], ["Se", "4b", 0.2023, 0.2038, 0.4799]], "relaxed_in": "r²SCAN+rVV10", "starting_structure": "a calculated one from the Alexandria database"}, "ground_state": {"method": "r²SCAN+rVV10", "program": "our DFT code", "energy_above_hull_meV_per_atom": 56, "magnetic_order": "none"}, "run_times": {"this_property": ["Our DFT code, r²SCAN+rVV10 single point with Bader charges (16 atoms, 90 k-points): 30 s on 16 vCPUs (Intel Xeon)."]}}